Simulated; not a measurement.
{"material": "amorphous SiO₂/largely crystalline HfO₂ with an oxide layer of 50% Rb and 50% Sr, at 10.9×10¹⁴ cations/cm²", "family": "thinner and thicker dipole layers between amorphous silica and largely crystalline hafnia", "design": {"dopant": "Rb", "codopant": "Sr", "share": 50, "cations": 12}, "added_cations_1e14_per_cm2": {"Rb": 5.44, "Sr": 5.44}, "method": "Learned potentials made this structure. NEP89 quenched the two films, and PET-MAD relaxed them, and then, with every mass set to 25 u, melted the middle of the stack at 5000 K, held it at 3200 K for 4.5 ps, cooled it to 1400 K in 9 ps and then to 100 K, and relaxed it. r²SCAN at 500 eV (PAW, Γ point, dipole correction) then relaxed it for up to 12 steps, towards 0.12 eV/Å. Atoms tagged 0 stayed where the potentials put them, and those tagged 2 moved as one body. The undoped stacks' and crystalline oxides' values were calculated beforehand in the DFT code, with the same PAW files. A threshold shift is the vacuum step of a blank, which is the same stack with a layer of HfO₂, less this stack's. The blank's layer has as many cations as this one. What HSE06 adds to the blank is taken from a blank with eight. No cell was tested for whether bonds still join the silica to the hafnia.", "check_against_measurements": "At this dose the method failed its check. With La, Al and Y, mean shifts from the blank were 0.37 V off, where predicting no shift gives 0.29, though the three came out in the measured order. From the stack with no layer, which wasn't the check's zero, they were 0.20 V off. The measured values were interpolated or scaled from other doses, and the other elements and quantities are unchecked at this one. No measured shift was compared for Rb. Measured with Sr alone, in other stacks: the most negative of five caps of unknown dose (Kirsch et al., Applied Physics Letters, 2008), whose shifts were 0.25 to 0.6 V in size (Sivasubramani et al., VLSI Symposium 2007).", "limits": "There is no silicon channel, gate metal or fixed charge, and the layer was put at the interface by hand. The potentials have no explicit long-range electrostatics. PET-MAD's energies favour large dipoles more than r²SCAN's do, so it probably exaggerates differences between layers. The slab's free faces can set its gap. The melt's height is fixed by an assumed volume for each oxide, which the added thickness mostly repeats.", "note": "This is one small glass. Its step scatters from glass to glass by 0.6 to 1.2 V, depending on the layer, so only the mean of many is a prediction. A state's shares are as the DFT code divides it among the atoms, and another division would give other shares.", "zero_of_the_shifts": "The blank only adds HfO₂ to HfO₂, which should shift nothing, yet its vacuum step lies 0.41 ± 0.05 V from that of the stack with no layer, for an unknown cause. So the zero of these shifts is unsure by about that much, and those from the blank were mostly more negative than the measured ones.", "threshold_shift_of_all_cells_V": {"mean": -2.36, "standard_error": 0.113, "cells": 120, "mean_from_the_stack_with_no_layer": -1.944}, "r2SCAN": {"vacuum_step_hafnia_less_silica_eV": 1.579, "slab_gap_eV": 2.595, "highest_filled_state_shares": {"O": 0.95, "Si": 0.0, "Hf": 0.04, "Sr": 0.0, "Rb": 0.0}, "lowest_empty_state_shares": {"O": 0.67, "Si": 0.26, "Hf": 0.0, "Sr": 0.01, "Rb": 0.06}, "threshold_shift_V": -2.69, "largest_force_left_eV_per_angstrom": 0.106, "dopants": {"Rb": {"effective_coordination_number": 4.69, "oxygen_bond_angstrom": 2.892, "share_of_its_oxygens_on_Si": 0.75, "share_of_its_oxygens_on_Hf": 0.38}, "Sr": {"effective_coordination_number": 5.35, "oxygen_bond_angstrom": 2.523, "share_of_its_oxygens_on_Si": 0.46, "share_of_its_oxygens_on_Hf": 0.68}}, "Si_O_Si_bridges": 41, "oxygens_on_one_Si": 14, "O_O_bonds": 0}, "structure_from_the_learned_potentials": {"cell_angstrom": [10.5, 10.5, 31.0], "elements": "O O O Si O Si Si Si O O O O O O Si O Si Si O O O O O O Si O Si O O Si Si Si O Si O O O Si Si O O O O O O O O Si O O O Si O Si O O O O O O Si O Si O Si O Si O Si O Si O O O O O O O Hf O O O O O O Hf Hf Hf O Hf O Hf O O Hf O O O O O O O O O O Hf O O Hf O O O O Hf O Hf Hf O O O O Hf O Hf O O Hf O O O Hf Hf O O Hf Hf Hf Hf O Hf Hf O O Hf O Sr Rb Rb Sr O O Sr O Rb Sr Rb O O Sr O O Rb Rb Sr O", "tags": "101000111111111001111000110001010101111100111011101011100000001001110000112112112122122211111222121211211222112211112222212112211111212222212221111111111111111111111", "positions_angstrom": [[2.529, 4.575, 16.041], [4.009, 0.845, 5.933], [3.087, 2.827, 12.949], [4.506, 9.771, 6.048], [3.148, 3.468, 6.4], [2.521, 4.906, 6.996], [3.36, 4.991, 9.98], [8.862, 4.845, 9.971], [3.556, 7.13, 16.81], [2.372, 5.942, 10.951], [9.271, 1.795, 15.894], [8.434, 8.397, 12.894], [6.244, 7.356, 11.594], [9.384, 5.262, 14.24], [7.968, 5.508, 14.973], [4.399, 2.02, 8.293], [7.486, 9.611, 6.239], [5.181, 1.283, 9.596], [6.994, 6.456, 13.961], [4.211, 1.447, 10.893], [8.527, 3.434, 10.677], [7.993, 0.663, 6.098], [10.472, 0.589, 6.482], [8.596, 8.468, 5.825], [2.887, 2.322, 11.472], [9.263, 8.552, 10.369], [9.773, 7.464, 6.38], [3.448, 8.718, 5.336], [9.188, 4.302, 8.51], [2.473, 5.948, 16.957], [3.411, 1.947, 6.995], [6.837, 7.825, 13.089], [0.634, 7.739, 5.491], [0.058, 1.078, 11.853], [2.069, 1.305, 7.653], [0.067, 9.948, 12.285], [0.319, 7.404, 12.258], [8.334, 1.995, 9.879], [0.892, 6.607, 10.92], [10.201, 5.603, 10.505], [2.666, 6.396, 6.288], [0.243, 10.16, 8.878], [9.216, 1.024, 10.837], [2.859, 3.524, 10.34], [10.303, 2.05, 13.037], [9.349, 5.873, 6.308], [5.55, 10.142, 9.73], [9.703, 8.637, 11.93], [1.197, 7.866, 9.921], [8.902, 1.745, 8.376], [6.69, 1.885, 9.817], [9.834, 4.478, 7.021], [4.882, 5.391, 10.457], [10.422, 0.924, 16.604], [1.565, 1.335, 11.188], [1.863, 9.152, 7.176], [10.144, 7.732, 7.957], [6.03, 9.548, 5.466], [9.42, 3.087, 6.216], [0.948, 4.583, 7.17], [9.185, 1.55, 6.776], [3.348, 5.159, 8.354], [6.106, 6.466, 10.26], [7.209, 9.273, 7.802], [2.166, 7.961, 6.062], [10.003, 0.684, 18.184], [10.432, 8.629, 9.234], [1.363, 1.808, 16.637], [1.078, 0.036, 7.538], [4.611, 9.432, 7.645], [5.838, 8.989, 8.6], [5.655, 7.423, 8.988], [3.451, 9.987, 18.545], [0.023, 4.164, 17.391], [1.628, 4.281, 25.611], [0.43, 4.249, 22.006], [8.113, 4.367, 21.636], [4.067, 0.772, 25.661], [4.752, 0.886, 19.035], [8.438, 6.547, 16.213], [1.663, 2.534, 23.655], [3.38, 1.6, 20.823], [1.627, 0.781, 25.608], [6.88, 7.775, 25.612], [0.577, 1.038, 21.898], [5.504, 4.275, 24.138], [0.256, 4.277, 24.136], [8.173, 6.024, 25.236], [5.604, 4.138, 22.0], [7.153, 2.404, 21.563], [5.816, 1.067, 17.406], [9.615, 4.195, 20.346], [5.721, 7.794, 22.005], [4.07, 4.274, 25.662], [5.504, 0.773, 24.139], [9.317, 0.776, 25.664], [8.309, 0.747, 21.803], [1.665, 9.525, 23.654], [5.57, 5.641, 19.852], [9.32, 4.276, 25.662], [0.427, 7.613, 22.058], [0.192, 5.994, 19.968], [9.636, 2.528, 23.846], [5.991, 2.531, 19.897], [8.528, 9.581, 20.103], [8.171, 9.523, 25.237], [9.641, 9.529, 23.848], [4.388, 2.523, 23.848], [6.948, 9.588, 21.476], [2.514, 5.275, 18.463], [6.914, 6.026, 23.653], [9.639, 6.026, 23.842], [8.7, 2.426, 19.982], [1.784, 3.345, 17.972], [0.614, 9.549, 20.134], [6.72, 5.994, 21.528], [8.17, 2.526, 25.239], [4.389, 9.522, 23.846], [6.916, 9.52, 23.655], [6.879, 4.278, 25.609], [1.629, 7.774, 25.605], [1.872, 2.602, 21.548], [1.665, 6.022, 23.65], [9.693, 5.978, 17.717], [8.438, 5.011, 18.905], [4.39, 6.023, 23.846], [0.253, 0.779, 24.138], [5.806, 9.78, 19.846], [5.815, 0.764, 22.067], [2.936, 4.396, 21.256], [9.823, 7.979, 20.362], [9.804, 0.657, 20.283], [9.321, 7.774, 25.658], [3.733, 2.851, 18.515], [0.256, 7.775, 24.133], [5.508, 7.773, 24.139], [2.92, 6.023, 25.234], [2.919, 2.525, 25.237], [4.069, 7.773, 25.662], [4.548, 3.961, 20.128], [2.921, 9.522, 25.236], [6.913, 2.524, 23.656], [6.876, 0.774, 25.609], [1.688, 6.083, 21.457], [0.861, 2.877, 19.758], [2.665, 9.704, 21.452], [4.49, 2.683, 15.664], [7.723, 9.477, 17.458], [0.474, 3.487, 14.789], [9.739, 7.851, 18.36], [5.852, 8.891, 13.67], [7.761, 2.816, 17.608], [0.199, 9.941, 15.949], [3.52, 9.274, 11.605], [1.365, 9.04, 17.894], [7.691, 2.112, 13.618], [0.998, 6.683, 16.662], [7.543, 5.783, 9.977], [4.516, 7.715, 19.109], [7.105, 4.253, 15.473], [8.102, 7.368, 21.184], [4.285, 9.604, 15.755], [4.289, 5.42, 13.81], [10.257, 7.739, 14.888], [2.854, 7.401, 20.706]]}, "structure_after_r2SCAN": {"cell_angstrom": [10.5, 10.5, 31.0], "elements": "O O O Si O Si Si Si O O O O O O Si O Si Si O O O O O O Si O Si O O Si Si Si O Si O O O Si Si O O O O O O O O Si O O O Si O Si O O O O O O Si O Si O Si O Si O Si O Si O O O O O O O Hf O O O O O O Hf Hf Hf O Hf O Hf O O Hf O O O O O O O O O O Hf O O Hf O O O O Hf O Hf Hf O O O O Hf O Hf O O Hf O O O Hf Hf O O Hf Hf Hf Hf O Hf Hf O O Hf O Sr Rb Rb Sr O O Sr O Rb Sr Rb O O Sr O O Rb Rb Sr O", "tags": "101000111111111001111000110001010101111100111011101011100000001001110000112112112122122211111222121211211222112211112222212112211111212222212221111111111111111111111", "positions_angstrom": [[2.199, 4.233, 15.991], [4.009, 0.845, 5.933], [3.048, 2.661, 12.913], [4.506, 9.771, 6.048], [3.148, 3.468, 6.4], [2.521, 4.906, 6.996], [3.369, 4.969, 9.987], [8.861, 4.83, 9.982], [3.353, 6.657, 16.746], [2.375, 5.918, 10.932], [8.874, 1.524, 15.924], [8.409, 8.315, 12.867], [6.201, 7.383, 11.57], [9.146, 5.127, 14.106], [7.735, 5.309, 14.865], [4.399, 2.02, 8.293], [7.486, 9.611, 6.239], [5.158, 1.264, 9.592], [6.859, 6.47, 13.963], [4.119, 1.364, 10.825], [8.528, 3.408, 10.659], [7.993, 0.663, 6.098], [10.472, 0.589, 6.482], [8.596, 8.468, 5.825], [2.814, 2.262, 11.422], [9.257, 8.502, 10.363], [9.773, 7.464, 6.38], [3.448, 8.718, 5.336], [9.188, 4.302, 8.51], [2.171, 5.573, 16.94], [3.411, 1.947, 6.995], [6.791, 7.82, 13.075], [0.634, 7.739, 5.491], [-0.025, 1.029, 11.824], [2.069, 1.305, 7.653], [0.055, 9.903, 12.218], [0.318, 7.356, 12.259], [8.3, 1.977, 9.877], [0.9, 6.584, 10.918], [10.213, 5.571, 10.498], [2.666, 6.396, 6.288], [0.243, 10.16, 8.878], [9.136, 0.956, 10.804], [2.861, 3.499, 10.32], [10.143, 1.938, 13.032], [9.349, 5.873, 6.308], [5.563, 10.132, 9.728], [9.694, 8.58, 11.938], [1.198, 7.845, 9.911], [8.902, 1.745, 8.376], [6.658, 1.888, 9.792], [9.834, 4.478, 7.021], [4.896, 5.368, 10.423], [10.001, 0.613, 16.625], [1.442, 1.367, 11.11], [1.863, 9.152, 7.176], [10.144, 7.732, 7.957], [6.03, 9.548, 5.466], [9.42, 3.087, 6.216], [0.948, 4.583, 7.17], [9.185, 1.55, 6.776], [3.348, 5.159, 8.354], [6.104, 6.46, 10.262], [7.209, 9.273, 7.802], [2.166, 7.961, 6.062], [9.56, 0.31, 18.188], [10.433, 8.623, 9.25], [0.959, 1.457, 16.685], [1.078, 0.036, 7.538], [4.611, 9.432, 7.645], [5.838, 8.989, 8.6], [5.655, 7.423, 8.988], [3.055, 9.604, 18.452], [-0.271, 3.86, 17.302], [1.153, 3.884, 25.625], [-0.04, 3.864, 22.011], [7.625, 3.959, 21.634], [3.592, 0.375, 25.675], [4.317, 0.506, 19.015], [8.187, 6.18, 16.214], [1.188, 2.137, 23.669], [2.888, 1.217, 20.791], [1.152, 0.384, 25.622], [6.404, 7.378, 25.626], [0.099, 0.667, 21.904], [5.029, 3.878, 24.152], [-0.219, 3.88, 24.15], [7.698, 5.627, 25.25], [5.117, 3.725, 21.999], [6.678, 2.015, 21.581], [5.408, 0.681, 17.394], [9.137, 3.813, 20.374], [5.297, 7.42, 21.994], [3.594, 3.877, 25.676], [5.029, 0.376, 24.153], [8.842, 0.38, 25.678], [7.832, 0.371, 21.822], [1.19, 9.128, 23.668], [5.128, 5.229, 19.852], [8.845, 3.879, 25.675], [-0.051, 7.205, 22.061], [-0.228, 5.586, 19.933], [9.161, 2.132, 23.86], [5.544, 2.135, 19.892], [8.071, 9.162, 20.165], [7.696, 9.127, 25.251], [9.166, 9.132, 23.862], [3.913, 2.127, 23.862], [6.447, 9.228, 21.498], [2.183, 4.898, 18.449], [6.439, 5.629, 23.666], [9.164, 5.629, 23.856], [8.246, 2.036, 19.992], [1.387, 2.979, 18.035], [0.168, 9.187, 20.156], [6.244, 5.595, 21.552], [7.695, 2.129, 25.253], [3.914, 9.126, 23.86], [6.44, 9.123, 23.669], [6.404, 3.881, 25.622], [1.154, 7.378, 25.619], [1.404, 2.222, 21.567], [1.19, 5.626, 23.663], [9.391, 5.615, 17.773], [8.072, 4.562, 18.808], [3.914, 5.626, 23.86], [-0.222, 0.382, 24.152], [5.353, 9.4, 19.837], [5.323, 0.372, 22.06], [2.462, 4.004, 21.242], [9.384, 7.589, 20.368], [9.332, 0.264, 20.322], [8.846, 7.377, 25.672], [3.327, 2.454, 18.49], [-0.219, 7.378, 24.147], [5.032, 7.376, 24.153], [2.445, 5.626, 25.248], [2.444, 2.128, 25.251], [3.594, 7.376, 25.676], [4.098, 3.569, 20.143], [2.446, 9.125, 25.25], [6.438, 2.127, 23.67], [6.401, 0.377, 25.622], [1.23, 5.691, 21.484], [0.401, 2.523, 19.756], [2.211, 9.32, 21.5], [3.844, 2.1, 15.593], [7.331, 9.057, 17.481], [0.093, 3.288, 14.889], [9.359, 7.51, 18.362], [5.884, 8.972, 13.63], [7.29, 2.446, 17.637], [-0.236, 9.652, 15.919], [3.686, 9.241, 11.802], [0.911, 8.789, 17.928], [7.432, 1.616, 13.669], [0.731, 6.39, 16.706], [7.547, 5.777, 9.994], [4.085, 7.303, 19.144], [6.793, 4.06, 15.175], [7.678, 6.802, 21.039], [4.13, 9.111, 15.853], [4.299, 5.143, 14.246], [9.979, 7.428, 14.941], [2.397, 7.012, 20.738]]}, "run_times": ["melt and quench of 2 cells with the learned potential PET-MAD, 64 runs (165 atoms): 2,137 to 5,387 s each on 4 vCPUs (AMD EPYC, Intel Xeon).", "r²SCAN relaxation, 121 runs (165 atoms): 129 to 1,321 s each on 16 vCPUs (AMD EPYC, Intel Xeon).", "HSE06 single point, 4 runs (165 atoms): 450 to 978 s each on 16 vCPUs (AMD EPYC, Intel Xeon)."]}